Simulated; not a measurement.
{"formula": "La5Np2S12", "space_group": "C2/m", "property": "relaxed structure and formation energy", "method": {"name": "r²SCAN+rVV10", "program": "dft", "known_error": "On compounds of Pa to Cm in our tests, with or without rVV10, it missed over 50 measured formation enthalpies by 0.07 to 0.08 eV per atom and 147 volumes by 2.2% on average."}, "notes": ["A learned potential took the relaxation's first steps, and DFT finished it. No distortion of lower symmetry was looked for, except any that an order of spins or orbitals brings, so the crystal may be unstable against one.", "The values with spin–orbit coupling rest on a further run, with no atom moved and the spins started along c. All the others leave it out. With Pa to Cm we haven't tested the coupling's effect on the formation energy against measurement, and it can differ much between functionals and between programs.", "The hull is built from a list of measured and predicted phases of these elements, in the same method. Most of those were relaxed by a learned potential and then loosely by DFT, which in a few left the potential's cell as it was.", "In our tests the cohesive energies of Th to Cm missed by up to 1 eV per atom.", "A label such as La1 counts that element's sites, in the structure's order.", "Our list of phases has no other structure of this formula, so none was compared.", "A partly filled 5f shell has several states in r²SCAN, and a calculation can end in one that is up to 0.1 eV per atom above the lowest, with another gap and another ranking of the magnetic orders.", "The moments on neptunium are the spins alone, without the orbital moment, which opposes the spin and is usually as large or larger. The real moments on neptunium, and their order, may be quite different, or they may vanish.", "Neptunium has no stable isotope, so this crystal is radioactive.", "Its two gaps alone don't show whether spin–orbit coupling has inverted the bands.", "With spin–orbit coupling a gap in r²SCAN+rVV10 is usually too narrow, unless the bands are inverted, so it needn't be nearer the real one than the gap without.", "r²SCAN+rVV10 can choose the wrong magnetic order, or give one to a crystal that really has none."], "caution": "Some of these results are doubtful; see the notes after them.", "structure": {"cell": {"a": 15.737, "b": 7.579, "c": 9.165, "beta": 107.64}, "sites": [["La", "2a", 0, 0, 0], ["La", "4i", 0.296, 0, 0.1365], ["La", "4i", 0.3103, 0, 0.6745], ["Np", "4h", 0, 0.2515, 0.5], ["S", "4i", 0.003, 0, 0.3078], ["S", "4i", 0.4979, 0, 0.2903], ["S", "8j", 0.1498, 0.2518, 0.0682], ["S", "8j", 0.1715, 0.2683, 0.5871]], "relaxed_in": "r²SCAN+rVV10", "before_relaxation": {"source": "a calculated one from the Alexandria database", "space_group": "C2/m", "cell": {"a": 15.782, "b": 7.563, "c": 9.218, "beta": 107.5}, "sites": [["La", "2a", 0, 0, 0], ["La", "4i", 0.2967, 0, 0.1375], ["La", "4i", 0.3104, 0, 0.6742], ["Np", "4h", 0, 0.2514, 0.5], ["S", "4i", 0.0013, 0, 0.3085], ["S", "4i", 0.4979, 0, 0.293], ["S", "8j", 0.1505, 0.2512, 0.0695], ["S", "8j", 0.1713, 0.2683, 0.5865]]}}, "values": {"formation_energy_eV_per_atom": -2.176, "energy_above_hull_meV_per_atom": 143, "cohesive_energy_eV_per_atom": 5.75, "band_gap_eV": 0.45, "gap_is_direct": true, "least_direct_gap_eV": 0.45, "density_g_per_cm3": 4.95, "volume_Å3_per_atom": 27.41, "magnetic_order": "ferromagnetic", "kind_of_order_is_decided_in_this_method": false, "net_moment_μB_per_formula_unit": 5.0, "formation_energy_with_spin_orbit_eV_per_atom": -2.182, "band_gap_with_spin_orbit_eV": 0.33, "dimensions_of_bonding": 3, "is_polar": false, "nearest_neighbours_Å": {"Np–S": 2.58, "La–S": 2.81}, "neighbours": {"La1": "6 S (2 at 2.81 and 4 at 2.95 Å) [LaS₆ octahedron, angles 81 to 99°]", "La2 and La3": "7 S at 2.91 to 3.06 Å", "Np": "6 S (2 at 2.58, 2 at 2.61 and 2 at 2.68 Å) [NpS₆ octahedron, angles 86 to 93°]", "S1": "2 Np at 2.61 Å and 1 La at 2.81 Å", "S2": "2 Np at 2.68 Å and 2 La at 2.94 and 3.06 Å", "S3": "4 La at 2.91 to 2.96 Å", "S4": "1 Np at 2.58 Å and 3 La (1 at 2.91, 1 at 3.00 and 1 at 3.05 Å)"}, "shortest_distances_of_other_pairs_Å": {"Np–Np": 3.77}, "lowest_mixture_of_other_formulas": [{"formula": "La2NpS5", "space_group": "Pnma", "share_of_atoms": 0.842, "formation_energy_eV_per_atom": -2.344, "structure_is_by_analogy": true}, {"formula": "LaS2", "space_group": "Pnma", "share_of_atoms": 0.158, "formation_energy_eV_per_atom": -2.184, "structure_is_from": "the Materials Project"}], "energy_above_that_mixture_meV_per_atom": 143}, "notes_on_the_results": {"notes": ["Through its 6 S, La1 shares edges with 2 La, and corners with 8 La (La–S–La 123 to 130°) and 4 Np. Through its 7 S, La2 shares edges with 7 La and 2 Np, and corners with 3 La. Through its 7 S, La3 shares edges with 6 La and 2 Np, and corners with 3 La and 2 Np. Through its 6 S, Np shares edges with 4 La and 2 Np, and corners with 4 La.", "The formation energy is relative to double hcp La, α-Np and orthorhombic S₈.", "The magnetic order is undecided, since an order that lay near or below parallel spins in rougher runs has no final run on this structure.", "The gap depends on the magnetic order: on the k-points of the final runs in r²SCAN+rVV10, an order with opposed spins at +18.4 meV per Np has a gap about 0.4 eV wider than the given order's.", "A distortion to a lower symmetry shifts atoms by up to 0.06 Å, which is averaged out in the structure that is given. Before that averaging, half of Np has 6 S (2 at 2.62, 2 at 2.63 and 2 at 2.70 Å) and half has 6 S (2 at 2.53, 2 at 2.58 and 2 at 2.66 Å).", "The band gap is direct, at the zone-boundary point k = (0, 0, 0.5). Both edges of the gap belong to the majority spin. r²SCAN puts the filled 5f levels of neptunium too high and the empty ones too low, so the real gap may be much wider than r²SCAN's. Here k is in the reciprocal axes of the conventional cell."]}, "run_times": {"relaxation_and_ground_state": ["The learned potential PET-OMat, first guess at the structure, which DFT may not use (19 atoms): 12 s on 4 vCPUs (AMD EPYC).", "r²SCAN+rVV10 single point, 18 runs: from 17 s (19 atoms, 96 k-points, light settings) to 16 min (38 atoms, 60 k-points, spin-polarised, light settings) on 16 vCPUs (AMD EPYC), summing to 67 min.", "r²SCAN+rVV10 single point, 3 runs (38 atoms, spin-polarised): from 5.7 min (50 k-points) to 8.5 min (60 k-points, light settings) on 32 vCPUs (AMD EPYC), summing to 20 min.", "r²SCAN+rVV10 relaxation, with its SCF unconverged (19 atoms, 96 k-points, spin-polarised): 2.7 min on 16 vCPUs (AMD EPYC).", "r²SCAN+rVV10 relaxation (19 atoms, 96 k-points, spin-polarised, 7 steps): 8.3 min on 32 vCPUs (AMD EPYC).", "r²SCAN+rVV10 relaxation, 7 runs (spin-polarised): from 3.5 min (19 atoms, 100 k-points, 2 steps) to 10 min (38 atoms, 50 k-points, 5 steps) on 16 vCPUs (AMD EPYC), summing to 54 min.", "r²SCAN+rVV10 single point with band energies, 4 runs (19 atoms, spin-polarised): from 1.7 min (30 k-points, bands at 16 k-points) to 3.2 min (100 k-points, bands at 108 k-points) on 16 vCPUs (AMD EPYC), summing to 11 min.", "r²SCAN+rVV10+SOC single point with band energies, 2 runs (19 atoms, 30 k-points): 8.9 min (bands at 16 k-points) and 27 min (with a search for the band edges over many further k-points) on 16 vCPUs (AMD EPYC).", "Together these used 61 vCPU-hours."]}}